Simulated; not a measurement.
{"formula": "Mn2Se3", "space_group": "R-3m", "property": "band gap", "method": {"name": "HSE06, without phonons or spin–orbit coupling", "program": "dft", "known_error": "In our tests HSE06 and r²SCAN disagreed on which magnets are half-metals, as on Co₂MnSi and Co₂FeSi, and we have no test of one spin's gap against measurement."}, "notes": ["HSE06 exaggerates a metal's splitting of the spins, and can make a half-metal of one that really has no such gap, or no moments.", "The calculation keeps the crystal's symmetry, so it could miss a gap that needs orbitals or charges to order, or atoms to pair.", "The remaining notes are on the crystal's structure and ground state.", "Without a U, r²SCAN+rVV10 can turn an insulating sulfide or selenide with moments into a metal, as r²SCAN did GaV₄S₈ in our tests, though most such metals had no gap in HSE06 either.", "r²SCAN+rVV10 can give a metal moments that are too large, or that the real one lacks, and can choose the wrong order.", "r²SCAN's large moments on Mn made several metals' volumes over 5% too large in our tests."], "caution": "The crystal's structure or ground state is in some doubt; see the notes after the results.", "structure": {"cell": {"a": 3.668, "c": 26.711}, "sites": [["Mn", "6c", 0, 0, 0.3953], ["Se", "3a", 0, 0, 0], ["Se", "6c", 0, 0, 0.2221]], "relaxed_in": "r²SCAN+rVV10", "starting_structure": "a calculated one from the Alexandria database"}, "values": {"band_gap_eV": 0.0, "gap_of_one_spin_eV": 2.12}, "ground_state": {"method": "r²SCAN+rVV10", "program": "dft", "energy_above_hull_meV_per_atom": 34, "band_gap_eV": 0.0, "magnetic_order": "ferromagnetic"}, "notes_on_the_results": {"notes": ["It is a half-metal in HSE06: the minority spin has a gap of 2.12 eV, with the Fermi level about 0.6 eV above the gap's lower edge.", "In r²SCAN+rVV10 it is a half-metal too.", "The remaining notes are on the crystal's structure and ground state.", "Another structure of this formula, one from Alexandria in space group C2/m, lies 28 meV per atom below the crystal.", "The Mn ions lie on a symmetry axis and, by a rough count from the net moment, may have their d level partly filled, and no run started from a Jahn–Teller distortion that alternates from ion to ion. So r²SCAN+rVV10 could have missed a gap that needs such a distortion, or an order of the orbitals or charges."]}, "run_times": {"this_property": ["HSE06 single point with band energies, 2 runs (5 atoms, 169 k-points, bands at 12 k-points, spin-polarised): 37 to 51 s each on 16 vCPUs (Intel Xeon).", "PBEsol+U single point, 2 runs (5 atoms, 32 k-points, spin-polarised): 7 s each on 4 vCPUs (Intel Xeon).", "PBEsol+U search for the lowest filling of the orbitals (5 atoms, 32 k-points, spin-polarised, light settings): 2 s on 4 vCPUs (AMD EPYC).", "Together these used 25 vCPU-minutes."]}}